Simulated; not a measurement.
{"formula": "Ta2C", "space_group": "P-3m1", "property": "core-level binding energy in X-ray photoemission", "of": {"line": "C 1s"}, "method": {"name": "HSE06 without the valence electrons' spin–orbit coupling, with a core electron lifted to the Fermi level on one atom in a supercell of 54 atoms, and the valence electrons relaxed (ΔSCF)", "program": "dft", "known_error": "In our tests without moments, this calculation in HSE06 missed 25 measured lines of B to Ti by 0.45 eV on average, mostly on the low side."}, "notes": ["The energies are the calculation's own, with no measured line to set their scale. In the supercell, the DFT code's search for a lower state of the electrons was off. Satellites, vibrations and surfaces are left out."], "caution": "The crystal's structure or ground state is in some doubt; see the notes after the results.", "structure": {"cell": {"a": 3.11, "c": 4.943}, "sites": [["Ta", "2d", "1/3", "2/3", 0.2534], ["C", "1a", 0, 0, 0]], "relaxed_in": "r²SCAN", "starting_structure": "a measured one from the Crystallography Open Database"}, "values": {"binding_energy_from_the_fermi_level_eV": 282.65, "counted_from": "the Fermi level"}, "ground_state": {"method": "r²SCAN", "program": "dft", "energy_above_hull_meV_per_atom": 0, "magnetic_order": "none"}, "notes_on_the_results": {"notes": ["The same calculation in plain r²SCAN gives 282.88 eV. Part of that difference is the core's own, and alike in all of the element's crystals.", "The remaining notes are on the crystal's structure and ground state.", "Learned potentials relaxed some other structures of this formula and put them higher, and DFT didn't calculate them, so one may still be lower."]}, "run_times": {"this_property": ["HSE06 single point (3 atoms, 864 k-points): 30 s on 16 vCPUs (AMD EPYC).", "HSE06 ΔSCF core-level binding energy from a ground state and a spin-polarised core-hole run (54 atoms, 48 k-points): 30 min on 32 vCPUs (Intel Xeon).", "r²SCAN single point (3 atoms, 864 k-points): 6 s on 4 vCPUs (AMD EPYC).", "r²SCAN ΔSCF core-level binding energy from a ground state and a spin-polarised core-hole run (54 atoms, 48 k-points): 70 s on 16 vCPUs (AMD EPYC).", "Together these used 17 vCPU-hours."]}}